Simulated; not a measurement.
{"material": "amorphous Si₃₉Al₃₃Sr₂₈ oxide", "family": "silicate glasses and oxynitrides", "design": {"base": "Si", "second": "Sr", "second_percent": 28, "third": "Al", "third_percent": 33, "fourth": null, "fourth_percent": 0, "nitrogen": 0}, "nominal_atomic_percent": {"Al": 12.92, "O": 60.86, "Si": 15.26, "Sr": 10.96}, "method": "One cell of this glass, which learned potentials quenched from the melt and DFT then relaxed. One cell's values scatter about the glass's. Springs kept the hot anions from pairing. So fast a quench leaves more disorder than a real glass has, and the composition may really crystallise or unmix. VASP then calculated the cells in r²SCAN+rVV10 at one k-point, without spin. A cell counts as relaxed if no force is over 0.15 eV/Å. A learned potential proposes how the ions follow a strain or a field, and directions in which it slides are pinned. That can leave one cell's modulus a fifth too high. The moduli are Voigt's averages, an upper bound. Neighbours are counted within 1.32 times the cation's usual distance to its three nearest anions, and their means are over the cations. The mean bond length averages each kind of bond's median. The formation energy is from the elements' crystals and molecules, whose runs had their own cutoff and k-meshes, with no correction. The electrons' responses are plain r²SCAN's. The spectrum is of independent electrons on a finer mesh, with the empty bands raised by HSE06's shift. Tauc's line is fitted where α is 30,000 to 200,000 per cm, and no gap is given where it ends well below the cells' lowest transitions. The index is at 633 nm, from ε∞ in a finite field, with that spectrum's dispersion.", "check_against_measurements": {"summary": "Against measurements on dense films and bulk glasses of oxides and oxynitrides, this method's mean error, and its root-mean-square error in a change, were: density 1% low and 5% (45 cases); Young's modulus 18% low and 21% (29 cases); index 1% high and 3% (34 cases); dielectric constant κ 3% low and 37% (76 cases); Tauc gap 13% low and 23% (31 cases, and 1 with no value). Over amorphous materials of all sorts, they were 1% high and 2% for 50 bond lengths, and 1% high and 13% for 53 coordination numbers. No formation energy or thermal conductivity was compared.", "properties": {"density": {"bar": "met", "least_change_taken_as_resolved": "12%"}, "Young's modulus": {"bar": "missed, with an error in a change of 21% (23% among films), against a bar of 11% and 64% for predicting no change", "least_change_taken_as_resolved": "26%"}, "refractive index": {"bar": "missed, with an error in a change of 4.1% among films, against a bar of 3.5% and 19% for predicting no change", "least_change_taken_as_resolved": "7%"}, "dielectric constant κ": {"bar": "missed, with an error in a change of 37% (45% among films), against a bar of 15% and 90% for predicting no change", "least_change_taken_as_resolved": "45%"}, "Tauc gap": {"bar": "missed, with an error in a change of 23%, against a bar of 9% and 39% for predicting no change", "least_change_taken_as_resolved": "26%"}, "mean bond length": {"bar": "missed, with an error in a change of 2.7% among films, against a bar of 2% and 22% for predicting no change", "least_change_taken_as_resolved": "4%"}, "mean coordination number": {"bar": "missed, with an error in a change of 13% (15% among films), against a bar of 10% and 69% for predicting no change", "least_change_taken_as_resolved": "17%"}}}, "atoms_in_the_cell": {"Al": 14, "O": 62, "Si": 15, "Sr": 11}, "density_g_per_cm3": 3.17, "youngs_modulus_gpa": 67.165, "mean_coordination": 4.825, "mean_bond_length_angstrom": 2.028, "formation_energy_ev_per_atom": -3.194, "bulk_modulus_gpa": 51.985, "shear_modulus_gpa": 26.141, "failures": [], "structure_from_the_learned_potential": {"cubic_cell_side_angstrom": 11.328, "positions_angstrom": {"Al": [[3.686, 2.159, 6.508], [8.456, 3.52, 10.074], [5.227, 6.331, 8.643], [7.934, 0.225, 4.363], [10.478, 8.017, 4.743], [6.177, 1.342, 5.82], [5.549, 5.954, 3.238], [5.935, 2.927, 7.961], [5.576, 4.872, 5.969], [2.981, 9.5, 11.13], [10.357, 10.53, 8.557], [5.849, 4.115, 10.8], [7.318, 9.795, 7.05], [0.943, 3.161, 0.181]], "O": [[2.187, 1.194, 7.061], [2.712, 3.497, 0.014], [10.745, 9.434, 3.625], [7.521, 4.552, 0.053], [9.366, 5.914, 1.31], [7.007, 5.367, 2.445], [7.027, 10.926, 5.719], [7.183, 7.199, 0.587], [7.304, 8.289, 6.181], [8.735, 6.128, 6.712], [2.098, 5.311, 4.064], [3.795, 10.185, 9.702], [4.519, 0.818, 5.664], [4.582, 5.821, 7.083], [10.285, 9.227, 6.032], [9.616, 0.272, 4.829], [5.357, 3.108, 6.14], [10.288, 0.116, 10.187], [6.978, 6.656, 8.667], [7.387, 1.882, 4.556], [2.834, 3.185, 5.331], [2.012, 10.885, 0.32], [4.319, 7.76, 9.068], [3.181, 3.368, 2.673], [10.926, 0.537, 7.583], [8.935, 4.856, 9.036], [0.476, 2.347, 10.0], [7.331, 1.015, 0.645], [7.436, 10.84, 2.875], [5.233, 7.776, 3.286], [0.745, 11.158, 5.356], [4.258, 2.401, 8.246], [1.682, 8.374, 10.886], [1.137, 6.775, 9.009], [9.61, 2.759, 11.279], [5.978, 9.786, 8.268], [8.633, 10.12, 8.262], [0.205, 6.455, 2.589], [2.524, 7.787, 3.129], [8.454, 9.871, 0.701], [5.22, 3.434, 0.926], [9.145, 2.152, 9.017], [0.723, 7.278, 4.992], [1.07, 1.797, 1.278], [6.911, 4.429, 7.354], [6.666, 3.032, 9.663], [2.048, 0.071, 2.963], [3.926, 8.739, 1.07], [0.05, 2.365, 5.807], [6.902, 1.545, 7.44], [3.665, 1.331, 1.107], [0.422, 4.74, 0.683], [4.639, 4.869, 4.316], [4.176, 6.111, 1.85], [10.475, 8.031, 10.603], [8.944, 7.269, 4.366], [4.869, 5.231, 9.953], [9.595, 0.642, 2.011], [0.317, 9.351, 8.722], [10.283, 3.95, 2.796], [3.543, 9.276, 7.092], [6.673, 5.992, 5.001]], "Si": [[7.939, 5.534, 8.005], [2.223, 0.647, 1.514], [0.499, 8.074, 9.732], [4.415, 9.286, 8.443], [10.716, 5.176, 1.872], [0.678, 1.087, 6.511], [3.188, 4.111, 4.111], [8.225, 11.295, 1.461], [7.884, 6.946, 5.57], [3.725, 2.961, 1.198], [7.766, 5.824, 1.077], [10.28, 1.749, 10.135], [3.948, 7.666, 2.258], [10.669, 10.392, 4.979], [1.412, 6.688, 3.643]], "Sr": [[9.133, 2.414, 6.628], [8.013, 2.879, 2.176], [8.22, 8.297, 10.093], [2.377, 7.103, 7.043], [2.652, 1.138, 9.471], [10.976, 9.886, 0.946], [7.499, 8.506, 2.601], [11.318, 1.838, 3.44], [2.693, 6.021, 10.915], [3.142, 10.446, 4.953], [7.142, 0.465, 9.627]]}}, "structure_relaxed_by_dft": {"cubic_cell_side_angstrom": 11.3, "positions_angstrom": {"Al": [[3.67, 2.15, 6.492], [8.43, 3.493, 10.063], [5.217, 6.315, 8.622], [7.918, 0.232, 4.338], [10.458, 7.997, 4.736], [6.155, 1.332, 5.802], [5.545, 5.941, 3.238], [5.917, 2.916, 7.946], [5.558, 4.852, 5.95], [2.99, 9.484, 11.096], [10.345, 10.498, 8.546], [5.829, 4.097, 10.779], [7.308, 9.768, 7.022], [0.929, 3.16, 0.168]], "O": [[2.176, 1.207, 7.05], [2.706, 3.474, 0.007], [10.699, 9.415, 3.614], [7.5, 4.538, 0.049], [9.346, 5.92, 1.281], [7.002, 5.365, 2.439], [7.015, 10.898, 5.696], [7.143, 7.192, 0.575], [7.304, 8.264, 6.156], [8.732, 6.094, 6.695], [2.092, 5.31, 4.045], [3.801, 10.174, 9.672], [4.498, 0.803, 5.65], [4.573, 5.803, 7.064], [10.262, 9.204, 6.027], [9.588, 0.281, 4.833], [5.338, 3.092, 6.126], [10.276, 0.099, 10.179], [6.97, 6.631, 8.649], [7.364, 1.887, 4.538], [2.813, 3.175, 5.319], [2.004, 10.863, 0.293], [4.306, 7.741, 9.045], [3.144, 3.358, 2.665], [10.906, 0.544, 7.584], [8.927, 4.816, 9.015], [0.471, 2.35, 9.958], [7.3, 1.021, 0.63], [7.388, 10.811, 2.862], [5.238, 7.761, 3.292], [0.746, 11.137, 5.35], [4.241, 2.394, 8.235], [1.696, 8.349, 10.872], [1.122, 6.735, 9.004], [9.601, 2.753, 11.262], [5.974, 9.751, 8.237], [8.621, 10.097, 8.236], [0.2, 6.468, 2.577], [2.529, 7.786, 3.106], [8.443, 9.853, 0.701], [5.209, 3.424, 0.938], [9.103, 2.119, 9.011], [0.74, 7.283, 4.983], [1.057, 1.794, 1.262], [6.898, 4.406, 7.334], [6.645, 3.016, 9.643], [1.994, 0.044, 2.946], [3.95, 8.749, 1.067], [0.035, 2.376, 5.799], [6.882, 1.535, 7.42], [3.657, 1.316, 1.135], [0.432, 4.746, 0.672], [4.634, 4.842, 4.299], [4.179, 6.101, 1.845], [10.451, 8.026, 10.595], [8.941, 7.224, 4.349], [4.856, 5.216, 9.929], [9.546, 0.66, 2.034], [0.342, 9.329, 8.707], [10.258, 3.964, 2.788], [3.527, 9.252, 7.066], [6.658, 5.965, 4.99]], "Si": [[7.933, 5.505, 7.99], [2.202, 0.635, 1.503], [0.507, 8.048, 9.723], [4.406, 9.265, 8.415], [10.693, 5.187, 1.856], [0.67, 1.097, 6.499], [3.172, 4.104, 4.1], [8.19, 11.275, 1.458], [7.877, 6.913, 5.553], [3.71, 2.947, 1.201], [7.745, 5.818, 1.061], [10.256, 1.731, 10.115], [3.963, 7.664, 2.246], [10.642, 10.374, 4.973], [1.415, 6.692, 3.626]], "Sr": [[9.1, 2.442, 6.629], [7.963, 2.885, 2.18], [8.196, 8.292, 10.067], [2.357, 7.076, 7.034], [2.624, 1.126, 9.441], [10.963, 9.857, 0.965], [7.519, 8.475, 2.596], [11.284, 1.848, 3.432], [2.684, 5.997, 10.882], [3.141, 10.397, 4.921], [7.11, 0.443, 9.596]]}}, "run_times": ["melt and quench on the learned potential PET-MAD-S 1.6 (with VASP's single points, to correct its pressure), 6 runs (95 to 102 atoms): 6,938 to 9,009 s each on 4 vCPUs (AMD EPYC).", "r²SCAN+rVV10 relaxation in VASP, 6 runs (95 to 102 atoms): 384 to 1,724 s each on 16 vCPUs (AMD EPYC, Intel Xeon).", "r²SCAN response to a field in VASP, 4 runs (95 to 102 atoms): 631 to 1,590 s each on 16 vCPUs (AMD EPYC, Intel Xeon).", "r²SCAN response to a field in VASP (again, by damped steps, as the Born charges had missed their sum rule) (97 atoms): 2,276 s on 16 vCPUs (AMD EPYC).", "r²SCAN+rVV10 force constants in VASP, 4 runs (95 to 102 atoms): 432 to 1,321 s each on 16 vCPUs (AMD EPYC, Intel Xeon).", "r²SCAN+rVV10 elastic constants in VASP, 6 runs (95 to 102 atoms): 811 to 1,692 s each on 16 vCPUs (AMD EPYC, Intel Xeon).", "HSE06 levels in VASP, 4 runs (95 to 102 atoms): 165 to 212 s each on 16 vCPUs (AMD EPYC, Intel Xeon).", "r²SCAN optical spectrum in VASP, 4 runs (95 to 102 atoms): 451 to 881 s each on 16 vCPUs (AMD EPYC, Intel Xeon)."]}